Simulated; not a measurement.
{"formula": "Cu2Mn(PO4)2", "space_group": "P1", "property": "magnetic ground state among collinear orders", "method": {"name": "r²SCAN+U (U = 3 eV on Cu and 1.7 eV on Mn)", "program": "dft", "known_error": "On oxides and halides with a U in our tests, it told rightly whether a magnet has a net moment or is an antiferromagnet in 158 of 184, missed measured ordered moments by 0.3 μB on average, and gave an order to 10 of 11 that really have none. Its competing phases and elements may have used one too. Put on one zero, their energies agreed within 0.13 meV per atom in nine of ten, but about one magnetic run in fifty ended in another state."}, "notes": ["The moments are spins alone, and a site's is that within a sphere whose radius is about 0.4 of its atom's shortest bond.", "A label such as Cu1 counts that element's sites, in the structure's order.", "In our tests on ten oxides and oxychlorides of divalent Cu, the gap in r²SCAN with a U missed measured ones by 0.4 eV on average, and was from 1.0 too narrow to 0.4 too wide.", "Where Cu is beyond divalent, the gap and the moments can be false: r²SCAN with a U gave both to LaCuO₃, whose films are paramagnetic metals (Wang et al., arXiv:2504.07369, 2025)."], "caution": "Some of these results are doubtful; see the notes after them.", "structure": {"cell": {"a": 4.825, "b": 5.393, "c": 6.361, "alpha": 73.24, "beta": 86.8, "gamma": 68.95}, "sites": [["Cu", "1a", 0, 0, 0], ["Cu", "1a", 0.2663, 0.2384, 0.3133], ["Mn", "1a", 0.5604, 0.498, 0.625], ["P", "1a", 0.6364, 0.5651, 0.0959], ["P", "1a", 0.9091, 0.8893, 0.5337], ["O", "1a", 0.0421, 1.0056, 0.3127], ["O", "1a", 0.0973, 0.5889, 0.6429], ["O", "1a", 0.428, 0.8517, 0.9702], ["O", "1a", 0.5056, 0.4539, 0.3163], ["O", "1a", 0.5931, 0.9012, 0.481], ["O", "1a", 0.6647, 0.3579, 0.9615], ["O", "1a", 0.8966, 0.0771, 0.6806], ["O", "1a", 0.9417, 0.5736, 0.1443]], "relaxed_in": "r²SCAN+U (U = 3 eV on Cu and 1.7 eV on Mn)", "starting_structure": "a guess, made by putting other elements into another crystal's structure, and relaxing or resizing it with learned potentials"}, "values": {"magnetic_order": "antiferromagnetic", "kind_of_order_is_decided_in_this_method": true, "net_moment_μB_per_formula_unit": 0.0, "site_moments_μB": {"Cu1": [0.74, -0.74], "Cu2": [0.71, -0.71], "Mn": [4.16, -4.16], "O3": [0.04, -0.04], "O4": [0.03, -0.03], "O5": [0.04, -0.04], "O8": [0.05, -0.05]}, "list_of_orders": [{"order": "the ground state's order (spins opposed in all of the Cu1–Mn pairs at 3.17 Å, all of the Cu1–Cu2 pairs at 3.20 Å, all of the Cu2–Mn pairs at 3.35 Å and all at 3.87 Å)", "energy_meV_per_magnetic_atom": -19.3}, {"order": "Cu opposed to Mn (spins opposed in all of the Cu1–Mn pairs at 3.17 Å, none of the Cu1–Cu2 pairs at 3.20 Å, all of the Cu2–Mn pairs at 3.35 Å and all at 3.87 Å)", "energy_meV_per_magnetic_atom": -16.9}, {"order": "spins opposed in all of the Cu1–Mn pairs at 3.17 Å, none of the Cu1–Cu2 pairs at 3.20 Å, all of the Cu2–Mn pairs at 3.35 Å and none at 3.87 Å", "energy_meV_per_magnetic_atom": -16.1}, {"order": "parallel spins", "energy_meV_per_magnetic_atom": 0}]}, "ground_state": {"method": "r²SCAN+U", "program": "dft", "energy_above_hull_meV_per_atom": 7}, "notes_on_the_results": {"notes": ["By their coarse meshes of k-points, the list's energies can be several meV off.", "Spins are opposed in all of the Cu1–Mn pairs at 3.19 Å and in all of the Cu1–Cu2 pairs at 3.20 Å. The spins form alternating (001) layers, 1.9 to 2.3 Å apart.", "This is the lowest state found from 16 collinear starts. The list's distances and energies, per Cu or Mn atom, are from rougher runs with fewer k-points, on the structure relaxed from parallel spins. With the two compared states relaxed and with the full k-points, this state lies 21 meV per Cu or Mn atom below parallel spins. In rougher runs, whose k-points may differ, another magnetic order lies only 2.4 meV per Cu or Mn atom above the one that is given, and has a gap in r²SCAN+U that is about 0.4 eV narrower. The list leaves out further states, from −14.6 up.", "The electrons with a U may settle in several states, and this is the lowest that a search found in this cell."]}}